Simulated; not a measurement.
{"formula": "ZnMnO2", "space_group": "I-42d", "property": "altermagnetism and spin splitting", "method": {"name": "r²SCAN+U (U = 1.7 eV on Mn)", "program": "dft", "known_error": "Its classing of a given order agreed with a second analysis for all 137 antiferromagnets in our tests, and r²SCAN overstated the largest splitting by 40% in the one metal that we set against photoemission (Yang et al., arXiv:2405.12575)."}, "notes": ["In the calculated order, spins are opposed in all of the Mn–Mn pairs at 3.27 Å and in none at 4.67 Å. The real crystal's pattern can be another.", "A mean splitting is over a k-mesh with points where symmetry allows no splitting, which in our tests made it typically 5% too low, and can hide most of a small one.", "The remaining notes are on the crystal's structure and ground state.", "In our tests on oxides of divalent Mn or Ni, the gap in r²SCAN with a U was mostly too narrow, by up to 1.8 eV.", "r²SCAN+U can choose the wrong magnetic order, or give one to a crystal that really has none."], "values": {"is_altermagnet": true, "largest_spin_moment_within_a_sphere_μB": 4.01, "wave_type": "g", "mean_splitting_in_the_top_1_eV_of_filled_states_eV": 0.018, "mean_splitting_in_the_bottom_1_eV_of_empty_states_eV": 0.0, "largest_splitting_in_those_filled_states_eV": 0.14, "is_clearly_below_other_sorts_of_order": true, "best_other_order_less_best_altermagnet_meV_per_magnetic_atom": 22}, "structure": {"cell": {"a": 4.67, "c": 9.179}, "sites": [["Zn", "4a", 0, 0, 0], ["Mn", "4b", 0, 0, 0.5], ["O", "8d", 0.2356, 0.25, 0.125]], "relaxed_in": "r²SCAN+U (U = 1.7 eV on Mn)", "starting_structure": "a calculated one from the Open Quantum Materials Database"}, "ground_state": {"method": "r²SCAN+U", "program": "dft", "energy_above_hull_meV_per_atom": 15, "magnetic_order": "antiferromagnetic"}, "notes_on_the_results": {"notes": ["It is an altermagnet, of g-wave type. No translation or inversion takes one spin's atoms to the other's, but a twofold rotation does. So the two spins' bands are split, with a sign that changes across four surfaces through Γ. Of the orders that were searched, the best that isn't an altermagnet lies 22 meV per Mn higher. That compares the best order of each sort on the structure and k-points of the search's rougher runs, and so leaves out what each gains by relaxing. An order that alternates from cell to cell is no altermagnet. For each of the 3 distinct ways to double the cell, the one that is most like this order was also run, with no atom moved from this order's own relaxed structure. The lowest of those, which alternates across the (101) planes, lies 24 meV per Mn higher. The energy that is given for the best other order counts the lowest of the doubled cells too.", "The splittings leave out spin–orbit coupling, and are between each band and the same band of the other spin at its k-point. The largest splitting found in the top 1 eV of the filled states is 0.14 eV, between −1.10 and −0.96 eV from the valence top, at a point near k = (0.6, 0.2, 0). Bands are paired in order of energy, which understates a splitting where they cross. Here k is in the reciprocal axes of the conventional cell."]}, "run_times": {"this_property": ["r²SCAN+U single point, 2 runs (spin-polarised): 17 s (8 atoms, 6×6×6 k-mesh) and 35 s (16 atoms, 108 k-points) on 4 vCPUs (AMD EPYC).", "r²SCAN+U single point, 2 runs (16 atoms, 108 k-points, spin-polarised): 14 to 15 s each on 16 vCPUs (AMD EPYC).", "Together these used 11 vCPU-minutes."]}}